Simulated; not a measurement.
{"formula": "YAl3N4", "space_group": "Cm", "property": "Raman spectrum", "method": {"name": "harmonic modes at Γ, from force constants, Born charges and Raman tensors by perturbation theory in r²SCAN, with Placzek's formula for a powder's areas at 532 nm and 300 K, off resonance", "program": "The DFT code, with our own scripts for the modes, their symmetries and their areas", "known_error": "In our tests on 40 insulators, half of 110 measured Raman lines were met within 1.4%, and nine in ten within 7%; the line of largest area was the one that is measured strongest in 8 of 10 crystals (whose spectra we took from memory), and no efficiency was set against a measured one."}, "notes": ["Strongest means of largest area. Widths aren't calculated, and a narrow line may stand taller.", "The remaining notes are on the crystal's structure and ground state.", "The gap in r²SCAN is typically 20 to 30% too narrow, by our tests."], "structure": {"cell": {"a": 11.845, "b": 3.27, "c": 5.734, "beta": 118.32}, "sites": [["Y", "2a", 0, 0, 0], ["Al", "2a", 0.236, 0, 0.8851], ["Al", "2a", 0.4981, 0, 0.4855], ["Al", "2a", 0.7509, 0, 0.4139], ["N", "2a", 0.0531, 0, 0.6809], ["N", "2a", 0.3038, 0, 0.2897], ["N", "2a", 0.5733, 0, 0.2668], ["N", "2a", 0.7878, 0, 0.784]], "relaxed_in": "r²SCAN", "starting_structure": "an ordered model of a disordered alloy, made by putting other elements into a structure from the Materials Project or the Crystallography Open Database and relaxing it with the learned potential PET-OMat"}, "values": {"lines_allowed_by_symmetry": 21, "strongest_line_cm-1": 749, "strongest_line_percent_of_area": 18, "strongest_line_efficiency_1e-9_per_cm_per_sr": 84, "total_efficiency_1e-9_per_cm_per_sr": 480, "lines": [{"frequency_cm-1": 145, "symmetry": "A″", "area_percent_of_strongest": 23, "kinetic_energy_and_motion": "Y 46%, Al 30%, N 24%"}, {"frequency_cm-1": 167, "symmetry": "A′", "area_percent_of_strongest": 7, "kinetic_energy_and_motion": "Al 41%, Y 40%, N 19%"}, {"frequency_cm-1": 179, "symmetry": "A′", "area_percent_of_strongest": 3, "kinetic_energy_and_motion": "Al 45%, Y 35%, N 21%"}, {"frequency_cm-1": 266, "symmetry": "A″", "area_percent_of_strongest": 4, "kinetic_energy_and_motion": "Al 76%, N 23%"}, {"frequency_cm-1": 279, "symmetry": "A′", "area_percent_of_strongest": 14, "kinetic_energy_and_motion": "Al 68%, N 32%"}, {"frequency_cm-1": 291, "symmetry": "A″", "area_percent_of_strongest": 6, "kinetic_energy_and_motion": "Al 79%, N 19%"}, {"frequency_cm-1": 392, "symmetry": "A′", "area_percent_of_strongest": 54, "kinetic_energy_and_motion": "Al 51%, N 43%; stretches Al–N"}, {"frequency_cm-1": 435, "symmetry": "A′", "area_percent_of_strongest": 28, "kinetic_energy_and_motion": "Al 71%, N 22%"}, {"frequency_cm-1": 476, "symmetry": "A′", "area_percent_of_strongest": 25, "kinetic_energy_and_motion": "Al 57%, N 26%, Y 17%"}, {"frequency_cm-1": 502, "symmetry": "A″", "area_percent_of_strongest": 20, "kinetic_energy_and_motion": "N 82%, Al 18%; stretches Al–N"}, {"frequency_cm-1": 516, "symmetry": "A′", "area_percent_of_strongest": 16, "kinetic_energy_and_motion": "N 54%, Al 44%; stretches Al–N"}, {"frequency_cm-1": 539, "symmetry": "A′", "area_percent_of_strongest": 30, "kinetic_energy_and_motion": "N 51%, Al 39%"}, {"frequency_cm-1": 566, "symmetry": "A″", "area_percent_of_strongest": 35, "kinetic_energy_and_motion": "N 69%, Al 29%; stretches Al–N"}, {"frequency_cm-1": 581, "symmetry": "A′", "area_percent_of_strongest": 11, "kinetic_energy_and_motion": "N 72%, Al 26%"}, {"frequency_cm-1": 603, "symmetry": "A′", "area_percent_of_strongest": 11, "kinetic_energy_and_motion": "N 72%, Al 28%; stretches Al–N"}, {"frequency_cm-1": 604, "symmetry": "A″", "area_percent_of_strongest": 34, "kinetic_energy_and_motion": "N 84%"}, {"frequency_cm-1": 618, "symmetry": "A″", "area_percent_of_strongest": 50, "kinetic_energy_and_motion": "N 74%, Al 26%; stretches Al–N"}, {"frequency_cm-1": 620, "symmetry": "A′", "area_percent_of_strongest": 40, "kinetic_energy_and_motion": "N 70%, Al 29%"}, {"frequency_cm-1": 651, "symmetry": "A′", "area_percent_of_strongest": 37, "kinetic_energy_and_motion": "N 89%; stretches Al–N"}, {"frequency_cm-1": 719, "symmetry": "A′", "area_percent_of_strongest": 21, "kinetic_energy_and_motion": "N 87%; stretches Al–N"}, {"frequency_cm-1": 749, "symmetry": "A′", "area_percent_of_strongest": 100, "kinetic_energy_and_motion": "N 93%"}], "optical_modes_by_where_symmetry_allows_them": {"Raman and infrared": "14A′ + 7A″"}, "mean_electronic_permittivity": 5.02}, "ground_state": {"method": "r²SCAN", "program": "dft", "energy_above_hull_meV_per_atom": 276, "magnetic_order": "none"}, "notes_on_the_results": {"notes": ["Polar modes are given at their transverse frequencies, with only the Raman area that is scattered within about 15 cm⁻¹ of those. Their longitudinal and oblique waves scatter at other frequencies, up to 837 cm⁻¹, and are left out of the lines, the total and the shares.", "A separate calculation of its harmonic spectrum, by frozen waves, found no imaginary mode at its own wavevectors."]}, "run_times": {"this_property": ["r²SCAN DFPT Γ-point phonons, permittivity and Born charges with their ground state (8 atoms, 96 k-points, further k-points of its own for the field's response): 10 s on 16 vCPUs (AMD EPYC).", "r²SCAN DFPT Raman tensors and χ⁽²⁾ with their ground state (8 atoms, 75 k-points, 600-point k-mesh for the density and further k-points of its own for the field's response): 23 s on 16 vCPUs (AMD EPYC).", "Together these used 8.8 vCPU-minutes."]}}